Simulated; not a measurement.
{"formula": "CsBePO4", "space_group": "Pnma", "property": "band gap", "method": {"name": "HSE06, without phonons or spin–orbit coupling, but for the values that name the coupling", "program": "dft"}, "values": {"band_gap_eV": 7.12, "gap_type": "direct", "valence_top_at": "Γ", "conduction_bottom_at": "Γ", "least_direct_gap_eV": 7.12, "band_gap_with_spin_orbit_eV": 7.13}, "structure": {"cell": {"a": 8.682, "b": 5.152, "c": 8.885}, "sites": [["Cs", "4c", 0.0069, 0.25, 0.1992], ["Be", "4c", 0.3243, 0.25, 0.911], ["P", "4c", 0.1841, 0.25, 0.583], ["O", "4c", 0.0093, 0.25, 0.5972], ["O", "4c", 0.2572, 0.25, 0.7394], ["O", "8d", 0.2394, 0.0077, 0.4973]], "relaxed_in": "r²SCAN", "starting_structure": "a measured one from the Crystallography Open Database"}, "ground_state": {"method": "r²SCAN", "program": "dft", "energy_above_hull_meV_per_atom": 0, "band_gap_eV": 6.06, "magnetic_order": "none"}, "notes_on_the_results": {"notes": ["The gap with spin–orbit coupling is HSE06's, plus the 0.01 eV that the coupling adds to the gap in r²SCAN on this structure."], "on_the_method": {"known_error": "In our tests on 19 crystals other than halides to which it gave over 6 eV, HSE06 missed the measured gap, mostly an edge of absorption, by 0.65 eV on average, and was usually too narrow."}}, "run_times": {"this_property": ["HSE06 single point (28 atoms, 16 k-points): 17 s on 16 vCPUs (AMD EPYC).", "r²SCAN+SOC single point with band energies (28 atoms, 24 k-points, with a search for the band edges over many further k-points): 24 s on 16 vCPUs (AMD EPYC).", "Together these used 11 vCPU-minutes.", "Of these, the runs added for a study of the band edges with spin–orbit coupling (methods run: r²SCAN+SOC) used 6.4 vCPU-minutes.", "A calculation may also rest on runs that weren't added for it."]}}